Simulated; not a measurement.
{"formula": "PrCo3Ga2", "space_group": "P6/mmm", "property": "orbital make-up of the electronic states", "method": {"name": "r²SCAN, with Löwdin's projections of the states", "program": "our DFT code", "known_error": "In our tests on 61 crystals, our DFT code and VASP agreed within 0.05 eV on a centre and 1 point on a share nine times in ten, but another choice of orbitals often changes a share by 10 to 60% of itself, and typically moves a centre by 0.1 eV, or by 0.3 for an early metal's d and 0.7 for a metal's p."}, "notes": ["Our DFT code projects the states on free atoms' orbitals, made orthogonal by Löwdin's method, and our own script averages over energy, so counts and shares are approximate.", "A shell's centre is the mean energy of the middle 80% of its filled states, over all its element's atoms, and its marks are the means around their 10% and 90% points. Its count includes its share of the bonds, so a formally empty shell has one too.", "Energies are from the Fermi level, and states are counted down to −12 eV, or −17 for Pr 5d, Ga 4s and Ga 4p. A shell may have gaps between its marks, so its centre is a mean and needn't be a level. Weight in a distant band can pull a mark far out, and the centre too.", "Densities of states are of both spins, and are converged to about 5%, except beside narrow peaks and in dips. Those at the Fermi level are averaged over about 0.1 eV, so beside a steep edge they take in its tail.", "The rest of the states lies in shells that aren't named, such as most elements' outer s, or in no orbital, as between the atoms. Most metals' empty p shells aren't projected on, so their neighbours' counts and shares take in part of that weight.", "The d shell of Pr is wide enough to take in part of the neighbours' states, so its weight in the filled states and at the Fermi level can be too high.", "The remaining notes are on the crystal's structure and ground state.", "Pr is calculated as trivalent, with its 4f electrons held in the core, so their moment and levels are left out. Its PAW file is pslibrary's, regenerated with an added f projector that was set by agreement with VASP.", "r²SCAN puts the magnetic metals Cr, Fe and Co too low in energy beside many of their compounds, so one that has been made can seem unstable, most of all where that element is among its competing phases.", "r²SCAN can give a metal moments that are too large, or that the real one lacks, and can choose the wrong order."], "structure": {"cell": {"a": 8.956, "c": 4.017}, "sites": [["Pr", "1a", 0, 0, 0], ["Pr", "2d", "1/3", "2/3", 0.5], ["Co", "3f", 0.5, 0, 0], ["Co", "6l", 0.1833, 0.3666, 0], ["Ga", "6k", 0.3061, 0, 0.5]], "relaxed_in": "r²SCAN", "starting_structure": "a calculated one from the Materials Project"}, "values": {"filled_shells": {"Pr 5d": {"electrons_per_atom": 2.4, "centre_eV": -2.74, "lower_mark_eV": -6.8, "upper_mark_eV": -0.6}, "Co 3d": {"electrons_per_atom": 7.8, "centre_eV": -2.29, "lower_mark_eV": -4.0, "upper_mark_eV": -0.7}, "Ga 4s": {"electrons_per_atom": 1.2, "centre_eV": -7.21, "lower_mark_eV": -9.3, "upper_mark_eV": -3.0}, "Ga 4p": {"electrons_per_atom": 2.4, "centre_eV": -3.43, "lower_mark_eV": -6.9, "upper_mark_eV": -0.9}}, "states_at_the_fermi_level_per_eV_per_atom": 0.63, "mean_states_per_eV_per_atom_in_ranges_from_the_fermi_level": {"−1.5 to 0 eV": 0.84, "−0.3 to 0 eV": 0.57, "0 to 0.3 eV": 0.71, "0 to 1.5 eV": 0.75}, "shares_at_the_fermi_level_percent": {"Co 3d": 66, "Ga 4p": 14, "Pr 5d": 10, "Ga 4s": 1, "the rest": 8}, "states_at_the_fermi_level_per_eV_per_atom_of_its_element": {"Pr 5d": 0.39, "Co 3d": 0.84, "Ga 4s": 0.021, "Ga 4p": 0.28}}, "ground_state": {"method": "r²SCAN", "program": "our DFT code", "energy_above_hull_meV_per_atom": 164, "magnetic_order_without_4f_moments": "antiferromagnetic"}, "notes_on_the_results": {"notes": ["Within 1.5 eV of the Fermi level the density of states, per eV and atom and averaged over about 0.1 eV, is highest (1.12) at −1.00 eV. Within 1.5 eV of the Fermi level it is lowest (0.43) at +1.40 eV.", "The remaining notes are on the crystal's structure and ground state.", "Another structure of this formula, one built by analogy with a form of CeCo₃Ga₂, in space group P-62m, lies 22 meV per atom below the crystal."]}, "run_times": {"this_property": ["Our DFT code, r²SCAN single point with density of states (36 atoms, 5×5×5 k-mesh, 648-point k-mesh for the density of states, spin-polarised): 5.6 min on 16 vCPUs (AMD EPYC)."]}}